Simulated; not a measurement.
{"formula": "La2Ni3PdSi4", "space_group": "P-4m2", "property": "electric field gradients and quadrupole couplings", "method": {"name": "r²SCAN", "program": "our DFT code", "known_error": "In our tests on 74 crystals, 83 quadrupole couplings of various elements lay typically 10% from the measured ones, and within 25% four times in five, though small ones can be far off."}, "notes": ["The gradients are for atoms at rest. Vzz is the tensor's principal value of largest size. A coupling is the size of eQVzz/h, for the isotope's tabulated quadrupole moment Q (Stone, IAEA, INDC(NDS)-0833, 2021). A site's number counts its element's sites in the structure's order.", "The gradient at Pd is what is left of large parts that cancel. In our repeats of gradients over 0.3 × 10²¹ V/m² that passed our other checks, our DFT code's and VASP's sizes differed by over a quarter at 3 of 36 sites of Pd and 12 of 55 of Pt."], "caution": "Some of these results are doubtful; see the notes after them.", "values": {"sites": {"La": {"Vzz_1e21_V_per_m2": 4.01, "asymmetry": 0.06, "Vzz_axis": "along c", "isotope": "139La", "quadrupole_coupling_size_MHz": 20.0, "highest_NQR_line_MHz": 4.28}, "Ni1": {"Vzz_1e21_V_per_m2": -0.92, "asymmetry": 0.0, "isotope": "61Ni", "quadrupole_coupling_size_MHz": 3.61, "highest_NQR_line_MHz": 1.81}, "Ni2": {"Vzz_1e21_V_per_m2": -0.86, "asymmetry": 0.11, "isotope": "61Ni", "quadrupole_coupling_size_MHz": 3.37, "highest_NQR_line_MHz": 1.69}, "Pd": {"Vzz_1e21_V_per_m2": 0.54, "asymmetry": 0.0, "isotope": "105Pd", "quadrupole_coupling_size_MHz": 8.69, "highest_NQR_line_MHz": 2.61}, "Si1": {"Vzz_1e21_V_per_m2": -3.94, "asymmetry": 0.0}, "Si2": {"Vzz_1e21_V_per_m2": -4.08, "asymmetry": 0.0}, "Si3": {"Vzz_1e21_V_per_m2": 0.44, "asymmetry": 0.87}}}, "structure": {"cell": {"a": 4.117, "c": 9.793}, "sites": [["La", "2g", 0, 0.5, 0.2576], ["Ni", "1a", 0, 0, 0], ["Ni", "2g", 0, 0.5, 0.6182], ["Pd", "1b", 0.5, 0.5, 0], ["Si", "1c", 0.5, 0.5, 0.5], ["Si", "1d", 0, 0, 0.5], ["Si", "2g", 0, 0.5, 0.8678]], "relaxed_in": "r²SCAN", "starting_structure": "a calculated one from the Alexandria database"}, "ground_state": {"method": "r²SCAN", "program": "our DFT code", "energy_above_hull_meV_per_atom": 12, "magnetic_order": "none"}, "notes_on_the_results": {"notes": ["The gradient at Ni1 and Ni2 is less sure than the known error says. In our repeats of gradients over 0.3 × 10²¹ V/m² that passed our other checks, our DFT code's and VASP's sizes differed by over a quarter at 17 of 48 sites of Ni and 12 of 44 of Ir, against 4% of all others.", "At Ni1, Ni2, Pd, Si1, Si2 and Si3, a coarser mesh of k-points may change the gradient by up to a quarter, or by 0.04 × 10²¹ V/m² where it is small.", "Where the asymmetry is near 1, Vzz's sign and axis say little."]}, "run_times": {"this_property": ["Our DFT code, r²SCAN single point with electric field gradients (10 atoms, 2,352 k-points): 29 s on 16 vCPUs (AMD EPYC).", "Our DFT code, r²SCAN single point with electric field gradients (10 atoms, 1,152 k-points): 62 s on 4 vCPUs (AMD EPYC).", "Together these used 12 vCPU-minutes."]}}